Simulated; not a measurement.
{"material": "amorphous Si₆₄B₃₆ oxide", "nominal_atomic_percent": {"B": 12.77, "O": 64.54, "Si": 22.7}, "how_its_cells_were_made": "The learned potential PET-MAD-S 1.6 cooled 6 melts of about 100 atoms (starting temperature 4200 to 4500 K) at 120 K/ps, with its pressure corrected to DFT's, to 45% of their starting temperature, and then to 300 K in a few ps. VASP, in r²SCAN+rVV10 without spin, then relaxed each glass's atoms and volume at 0 K. Springs kept the hot anions from pairing. So fast a quench leaves more disorder than a real glass has, and the composition may really crystallise or unmix.", "caution": "Some of these results are doubtful; see the notes after them.", "cell": "Number 3 of 6. One cell's values scatter about the glass's.", "atoms_in_the_cell": {"B": 14, "O": 67, "Si": 23}, "structure": {"method": "A learned potential's quench, last relaxed in r²SCAN+rVV10 by our DFT code.", "cubic_cell_side_angstrom": 11.509, "positions_angstrom": {"B": [[0.63, 5.86, 3.38], [10.99, 0.9, 3.36], [4.85, 10.85, 9.6], [5.89, 0.65, 2.93], [0.55, 7.49, 5.21], [8.6, 9.43, 1.63], [11.47, 7.21, 10.97], [10.14, 6.02, 7.48], [9.49, 7.48, 5.62], [4.14, 4.61, 11.14], [1.89, 3.6, 2.76], [2.74, 10.15, 2.14], [0.55, 6.58, 8.67], [10.25, 10.9, 6.97]], "O": [[5.69, 11.26, 10.62], [1.53, 8.36, 5.63], [3.04, 3.54, 3.48], [4.35, 6.34, 8.78], [2.28, 11.42, 1.95], [11.3, 0.76, 2.04], [1.83, 6.26, 8.92], [1.62, 2.58, 1.89], [1.74, 11.0, 5.97], [8.41, 1.84, 8.47], [3.5, 10.79, 9.83], [10.88, 0.47, 6.59], [4.55, 2.72, 5.3], [4.47, 3.63, 0.49], [0.98, 6.3, 4.63], [6.02, 7.91, 10.43], [8.04, 10.55, 4.61], [1.27, 1.12, 11.33], [1.21, 7.12, 0.05], [8.17, 0.95, 10.89], [7.77, 9.18, 0.56], [11.35, 6.71, 2.65], [7.15, 4.15, 0.85], [11.48, 6.35, 7.45], [0.5, 1.06, 4.27], [9.28, 6.48, 6.55], [8.32, 5.77, 10.68], [5.35, 10.49, 8.39], [1.03, 4.66, 2.84], [6.91, 6.77, 1.14], [1.35, 9.52, 10.55], [6.23, 2.43, 7.13], [6.15, 1.76, 0.86], [2.81, 4.23, 7.57], [9.69, 9.87, 7.32], [2.03, 9.3, 8.02], [9.74, 5.17, 8.47], [6.13, 2.15, 9.76], [8.69, 10.71, 2.08], [5.58, 3.58, 2.86], [8.36, 7.99, 5.06], [10.74, 7.87, 5.22], [9.25, 3.39, 10.35], [10.4, 7.42, 0.24], [4.68, 1.25, 3.18], [10.64, 1.26, 9.84], [3.28, 4.36, 10.1], [3.88, 9.5, 6.27], [7.32, 4.24, 8.74], [7.12, 1.12, 3.34], [5.26, 8.69, 1.34], [9.15, 5.71, 1.72], [5.2, 0.24, 6.1], [5.91, 10.93, 2.34], [3.69, 1.77, 7.64], [6.49, 9.4, 6.36], [3.68, 9.86, 3.11], [9.7, 0.89, 3.8], [1.43, 2.54, 9.04], [2.32, 9.07, 1.41], [1.43, 2.14, 6.44], [11.26, 7.12, 9.63], [4.69, 5.85, 11.3], [3.47, 8.08, 10.65], [9.3, 8.42, 2.27], [6.14, 8.83, 3.85], [1.17, 0.03, 8.91]], "Si": [[7.28, 9.17, 4.98], [5.85, 3.31, 1.28], [1.28, 1.08, 1.43], [8.37, 0.06, 3.41], [7.88, 5.57, 0.72], [8.66, 4.68, 9.54], [2.33, 2.67, 7.69], [4.45, 2.78, 3.7], [6.54, 1.09, 10.93], [10.06, 7.06, 1.77], [7.0, 2.67, 8.49], [0.74, 1.29, 9.82], [9.16, 1.82, 9.93], [2.13, 8.43, 11.46], [2.06, 10.26, 9.31], [2.27, 9.53, 6.43], [4.9, 1.76, 6.54], [6.52, 8.17, 0.45], [0.8, 0.79, 5.83], [4.65, 7.06, 10.22], [3.08, 5.29, 8.77], [5.21, 10.27, 6.79], [5.22, 9.53, 2.71]]}}, "density": {"method": "The volume that VASP's r²SCAN+rVV10 gave after the learned potential's quench.", "known_error": "It was 4% from the measured density (root mean square) in 45 oxide glasses and dense films.", "g_per_cm3": 2.04}, "thermal_conductivity": {"method": "Calculated by the harmonic theory of Allen and Feldman, in r²SCAN+rVV10 without spin, by our plane-wave PAW DFT code. That relaxed the cell's atoms again at its volume, to 0.003 eV/Å, and found its force constants by perturbation theory, at 500 eV and Γ. They were interpolated to 4×4×4 wavevectors, with the long-ranged forces of the Born charges. A mode's diffusivity sums its couplings to the others by the heat flux, and we gave that sum's delta function a Gaussian's standard deviation of 1.6 meV, which is four spacings of the lower half of the modes. The modes have Bose–Einstein statistics, and the structure is frozen at every temperature. Anharmonicity, the long free paths of sound waves, any electrons' heat and a film's interfaces are left out.", "known_error": "It usually reads low, and it failed its check on films. For about 55 bulk oxide glasses at room temperature, it gave a median 0.8 of the measured value, and 0.65 to 1.1 for eight in ten. About a quarter of those were measured as diffusivities, which we multiplied by our own heat capacities. For 19 oxide and nitride films the median was 0.8 too, but that range was 0.5 to 1.6, and it predicted the changes between one laboratory's films no better than assuming none. In–Zn and In–Ga–Zn oxides read 0.45 to 0.75, and no oxide of Hf or Zr could be checked. Other temperatures are nearly unchecked, and the cold values can be much lower still, as Si₃N₄'s was at 100 K.", "at_300_k_w_per_m_k": 0.702, "along_x_y_and_z_at_300_k_w_per_m_k": [0.81, 0.629, 0.666], "by_temperature_w_per_m_k": {"100 K": 0.354, "150 K": 0.482, "200 K": 0.576, "250 K": 0.646, "300 K": 0.702, "400 K": 0.782, "500 K": 0.835, "600 K": 0.872}}, "dielectric_response": {"method": "Perturbation theory in r²SCAN+rVV10 by our DFT code, on a shifted 2×2×2 mesh, with the ions' part from the harmonic modes at Γ. One soft mode can dominate that part in a cell.", "known_error": "These weren't themselves checked against measurements. In 356 oxide cells both constants were a median 2% above those of a method in VASP, whose static constant erred by about 25% against measured oxides. That one was 1.6 to 1.8 times too high for five of nine films with much La or Zr, and only 0.4 to 0.6 of the four highest measured constants, those of Nb₂O₅, SrTa₂O₆, LaLuO₃ and a bismuth borate.", "electronic_dielectric_constant": 2.1, "static_dielectric_constant": 3.56, "mean_born_charges_e": {"B": 2.23, "O": -1.56, "Si": 3.18}}, "notes_on_the_results": {"caution": ["In this cell, as last relaxed in r²SCAN+rVV10 by our DFT code, boron has only two neighbours within 2 Å at 1 of 14 sites. The learned potential's fast quench often leaves such atoms, which a real glass needn't have. In r²SCAN+rVV10, cells with them typically have a harmonic mode at 1,800 to 2,100 cm⁻¹, which cells without them lack."]}, "run_times": ["r²SCAN+rVV10 relaxation, perturbation theory with a field and Allen–Feldman sums in our DFT code (104 atoms): 471 s on 16 vCPUs (AMD EPYC)."]}